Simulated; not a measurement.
{"formula": "C10H9NO4", "space_group": "P-1", "property": "band gap", "method": {"name": "HSE06, without phonons or spin–orbit coupling, but for the values that name the coupling", "program": "dft", "known_error": ""}, "notes": ["HSE06's band edges were sought on its k-mesh, at points where the ground state's bands lie at or near their edges, and where its own levels pointed to a narrower gap. So a place that symmetry doesn't fix is usually taken from those bands, and is only rough.", "Coordinates of k are in the reciprocal axes of the conventional cell."], "caution": "The crystal's structure or ground state is in some doubt; see the notes after the results.", "structure": {"cell": {"a": 6.941, "b": 8.023, "c": 8.239, "alpha": 75.52, "beta": 81.52, "gamma": 85.45}, "sites": [["C", "2i", 0.1069, 0.2168, 0.3921], ["C", "2i", 0.1736, 0.4538, 0.1443], ["C", "2i", 0.1795, 0.3906, 0.3117], ["C", "2i", 0.1807, 0.7716, 0.1081], ["C", "2i", 0.2295, 0.6244, 0.0451], ["C", "2i", 0.238, 0.9319, 0.0133], ["C", "2i", 0.2648, 0.4747, 0.4256], ["C", "2i", 0.3291, 0.6429, 0.8807], ["C", "2i", 0.3471, 0.9438, 0.8557], ["C", "2i", 0.3913, 0.8021, 0.7864], ["H", "2i", 0.0112, 0.9792, 0.6384], ["H", "2i", 0.0944, 0.7603, 0.2308], ["H", "2i", 0.1296, 0.3684, 0.0742], ["H", "2i", 0.155, 0.5067, 0.5241], ["H", "2i", 0.2019, 0.0459, 0.0609], ["H", "2i", 0.3385, 0.591, 0.3564], ["H", "2i", 0.3692, 0.3843, 0.4931], ["H", "2i", 0.3604, 0.5305, 0.829], ["H", "2i", 0.4688, 0.819, 0.6599], ["O", "2i", 0.044, 0.1342, 0.2927], ["O", "2i", 0.1034, 0.156, 0.5461], ["O", "2i", 0.3554, 0.2384, 0.8126], ["O", "2i", 0.4607, 0.8839, 0.3646], ["N", "2i", 0.4175, 0.1107, 0.761]], "relaxed_in": "r²SCAN+rVV10", "starting_structure": "a measured one from the Crystallography Open Database"}, "values": {"band_gap_eV": 3.15, "gap_type": "indirect", "valence_top_at": "zone-boundary point k = (0.5, 0, 0)", "conduction_bottom_at": "zone-boundary point k = (0.5, 0, 0.5)", "least_direct_gap_eV": 3.23, "least_direct_gap_at": "near k = (0.32, 0.21, 0.1)", "band_gap_with_spin_orbit_eV": 3.15}, "ground_state": {"method": "r²SCAN+rVV10", "program": "dft", "energy_above_hull_meV_per_atom": 336, "band_gap_eV": 2.41, "magnetic_order": "none"}, "notes_on_the_results": {"notes": ["Spin–orbit coupling doesn't change the gap in r²SCAN on this structure, and so is taken not to change HSE06's.", "The remaining notes are on the crystal's structure and ground state.", "Its volume ends 8% smaller and its cell's a ends 6% shorter than in the measured structure from which it began. The calculation leaves out thermal and zero-point expansion."]}, "run_times": {"this_property": ["HSE06 single point with band energies (48 atoms, 24 k-points, bands at 7 k-points): 22 s on 32 vCPUs (AMD EPYC).", "r²SCAN single point, 2 runs (48 atoms): 6 s (24 k-points) and 16 s (96 k-points) on 16 vCPUs (AMD EPYC).", "r²SCAN single point with band energies, 2 runs (48 atoms, 24 k-points): 7 s (bands at 52 k-points) and 15 s (bands at 94 k-points) on 16 vCPUs (AMD EPYC).", "r²SCAN+SOC single point with band energies (48 atoms, 24 k-points, with a search for the band edges over many further k-points): 18 s on 16 vCPUs (AMD EPYC).", "Together these used 28 vCPU-minutes.", "Of these, the runs added for a study of the band edges with spin–orbit coupling (methods run: r²SCAN, r²SCAN+SOC) used 17 vCPU-minutes.", "A calculation may also rest on runs that weren't added for it."]}}